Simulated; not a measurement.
{"formula": "EuNpO4", "space_group": "C2/c", "property": "Mössbauer parameters", "of": {"nucleus": "237Np"}, "method": {"name": "r²SCAN", "program": "dft", "known_error": "In our tests its isomer shifts missed 6 measured ones by 6 mm/s on average, of a range of 92."}, "notes": ["The parameters are for atoms at rest. They are calculated with harder PAW data than usual. Velocities are for the γ ray of 59.54 keV. They are calculated without the U, on the structure and in the magnetic order that r²SCAN+U gave. The coupling is eQVzz, for the ground level's tabulated quadrupole moment Q of +3886 mb (Stone, IAEA, INDC(NDS)-0833, 2021).", "The isomer shift is against NpAl₂, from the density at the nucleus by a straight line that is fitted to the measured shifts of 6 sites. So few sites, of which only one is in a metal, make the known error itself unsure. The one of Np(VI) was missed by 16 mm/s when it was left out of the fit. We haven't compared this nucleus's calculated couplings with measured ones.", "Spin–orbit coupling is left out, which can move the gradients at and beside Eu and Np. In our tests it moved some heavy elements' by next to nothing, and Bi's in Bi₂Se₃ by over half.", "The gradients are those of the magnetic state, whose order, uneven filling of the orbitals or slight distortion can give a site a gradient or an asymmetry that the structure's symmetry forbids.", "The remaining notes are on the crystal's structure and ground state.", "r²SCAN puts Eu's filled 4f levels too high, which narrows the gap of a compound of divalent Eu or closes it, and its volume can be 5% too small. It also binds trivalent Eu too weakly, by about 0.6 eV for each Eu atom beyond its usual error, in our test against measurement.", "The ground state's moments on neptunium are the spins alone, without the orbital moments that spin–orbit coupling brings. The real moments on neptunium, and their order, may be quite different, or they may vanish.", "Beside the open 4f shell of trivalent Ce, Eu or Yb, the gap in r²SCAN+U usually opens at the 4f levels, and was 4 to 8 times too narrow in our tests on five oxides.", "With spin–orbit coupling a gap in r²SCAN+U is usually too narrow, so it needn't be nearer the real one than the gap without.", "r²SCAN+U can choose the wrong magnetic order, or give one to a crystal that really has none."], "caution": "The crystal's structure or ground state is in some doubt; see the notes after the results.", "structure": {"cell": {"a": 11.778, "b": 5.428, "c": 5.466, "beta": 112.93}, "sites": [["Eu", "4e", 0, 0.234, 0.25], ["Np", "4c", 0.25, 0.25, 0], ["O", "8f", 0.1262, 0.4644, 0.0633], ["O", "8f", 0.1332, 0.0285, 0.6367]], "relaxed_in": "r²SCAN+U (U = 1 eV on Np)", "starting_structure": "a guess, made by putting other elements into another crystal's structure, and relaxing or resizing it with learned potentials"}, "values": {"sites": {"Np": {"isomer_shift_mm_per_s": -30, "quadrupole_coupling_mm_per_s": null}}}, "ground_state": {"method": "r²SCAN+U", "program": "dft", "energy_above_hull_meV_per_atom": 0, "magnetic_order": "ferromagnetic"}, "notes_on_the_results": {"notes": ["At Np the calculation gives a quadrupole coupling eQVzz of +84.17 mm/s, from Vzz = +43.0 at 69° to its shortest bond (to O) and η = 0.47, with Vzz in 10²¹ V/m².", "No quadrupole coupling is given as a value, since the f shell may be partly filled, and this calculation can't be relied on for which of its orbitals are filled.", "No hyperfine field is given, since at Np it usually comes mostly from the 5f electrons' orbital moment, which needs spin–orbit coupling.", "The remaining notes are on the crystal's structure and ground state.", "Its Eu has a moment of about 6 μB, which marks it as trivalent, or nearly so. The real trivalent ion has no moment in its ground state, since its orbital moment, which is left out here, cancels its spin. r²SCAN+U also puts its one empty majority-spin 4f level at or just above the Fermi level, which closes any real gap or makes it far too narrow.", "The electrons with a U may settle in several states, and this is the lowest that a search found in this cell."]}, "run_times": {"this_property": ["r²SCAN single point (12 atoms, 72 k-points, spin-polarised): 8.6 min on 4 vCPUs (Intel Xeon).", "r²SCAN single point (12 atoms, 294 k-points, spin-polarised): 6.8 min on 16 vCPUs (Intel Xeon).", "r²SCAN single point with electric field gradients (12 atoms, 294 k-points, spin-polarised, 800 eV cutoff): 18 min on 16 vCPUs (Intel Xeon).", "Together these used 7.2 vCPU-hours."]}}